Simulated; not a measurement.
{"step": "CH3CH* + O* → CH3C* + OH*", "face": "Mo(110)", "about": "Part of a network of reactions for the thermal atomic layer deposition of Mo on itself. The slab was cut from the crystal at rev-vdW-DF2's lattice (a = 3.149 Å), and is 6.7 Å thick, with its lowest 50% of atoms held. In rev-vdW-DF2's tests of this slab with Cl, CO and an adatom, a finer k-mesh than the energies' moved an energy of adsorption by up to 0.03 eV (1.5%), a wider cell (where the site was the same) by 0.02 eV (0.8%), and more held layers by 0.02 eV (0.9%), where the percentages are of those energies' mean size. ", "method": "Plane-wave PAW DFT in our DFT code. rev-vdW-DF2 made the structures and vibrations, from starts that learned potentials proposed, and r²SCAN+rVV10, optB88-vdW and RPBE are single points on those structures. optB88-vdW is close kin to rev-vdW-DF2, so their agreement shows little, and RPBE has no dispersion, so it binds large fragments too weakly. A star marks what is adsorbed. Each fragment is alone in its cell on a clean face, where a film that grows is crowded and rough. Energies are electronic, with no zero-point energy unless they say so. The slab is Mo64, with its lowest 32 atoms held, in a cell of 1.12 nm² by 22.5 Å, with a dipole correction. Its k-mesh is 2×2 shifted for structures and 3×3 for energies, which are extrapolated from a Gaussian smearing of 0.2 eV. Each energy had a search for lower electronic states. rev-vdW-DF2's also tested for a magnet, and the other methods have spin only where it found one. Wavenumbers are with the slab held still, so by the reduced mass the stretch of a bond to one of its atoms is too low, by up to about half where that atom is much the lighter. Reactants and products are each at their lowest found, and apart, from runs that aren't among those timed here. Atoms count as bonded within 1.22 times the sum of their covalent radii plus 0.1 Å, and hollows of different stacking aren't told apart.", "search": "The learned potential PET-MAD began 18 scans and 40 guesses with the bonds half made, and refined the lowest, which it also tried at 24 other places. Another learned potential climbed from 32 copies of the lowest tops. DFT tried 3 of the lowest paths, and a lower one may exist. Moves between sites and conformers are taken to be faster than the step. One calculator jumped between all these structures, which is the likely cause of any warning on its trajectory's energy.", "known_errors": ["Against 15 barriers of small molecules on Ru, Rh, Ir and NiAl, derived from measurements (three are those of functionals that match molecular beams, one of them RPBE), the mean absolute error was 0.41 eV (46% of the mean size) in rev-vdW-DF2, 0.50 (55%) in r²SCAN+rVV10, 0.35 (39%) in optB88-vdW and 0.16 (18%) in RPBE. On average rev-vdW-DF2 put the 7 from the gas 0.56 eV (77%) too low, the 5 splittings on the surface 0.29 eV (31%) too low and the 3 recombinations 0.28 eV (22%) too high. In rev-vdW-DF2, 29 differences between them of over 0.2 eV (0.87 on average) were 58% off, and 86% had the right sign. So rev-vdW-DF2 missed our pass mark (0.2 eV and 25%, with differences under 50% off and 85% right in sign). RPBE met it. Trends between faces are barely tested. No measured case had a halogen, a precursor or a large ligand, or was on Mo or a silicide.", "A random 162 steps were searched again on PET-MAD alone, about three times as hard and from another seed. In rev-vdW-DF2 its top was over 0.1 eV lower (about 14% of a typical barrier) in 24, and that much higher in 11. Only 10 of the lower ones were converged saddles that lead to the products, and those were at most 0.5 eV lower.", "As a test of the program alone, VASP made r²SCAN+rVV10 single points on the same structures for 1099 steps of smaller fragments without spin. Its barriers differed from our DFT code's by a mean 0.004 eV (0.6% of their mean size), and by at most 0.03."], "outcome": "The top is a saddle that was converged on DFT's forces, with a negative curvature along its mode. DFT relaxations from its two sides gave the structures before and after it. Those could stop at 0.05 eV/Å, so either may be a shelf and no true minimum.", "top_above_the_reactants_eV": {"rev-vdW-DF2": 1.11, "r²SCAN+rVV10": 1.16, "optB88-vdW": 1.16, "RPBE": 1.13, "range": "0.05 eV, 4% of their mean size (0.05 eV without RPBE)"}, "reaction_energy_eV": {"rev-vdW-DF2": 0.37, "r²SCAN+rVV10": 0.34, "optB88-vdW": 0.35, "RPBE": 0.26, "range": "0.11 eV, 33% of their mean size (0.03 eV without RPBE)", "signs": "agree"}, "rates": {"about": "By transition-state theory, at kT/h over the highest in free energy of the top and the two sides, with no tunnelling, diffusion or count of equivalent paths. Where two fragments meet, a constant is per site, and is to be multiplied by both coverages. The adsorbate's atoms vibrate harmonically on a rigid slab, with imaginary modes and those under 50 cm⁻¹ raised to that, which understates the entropy of what is loosely bound.", "°C": [200, 300, 400], "forward": {"rev-vdW-DF2_zero_point_change_to_the_top_eV": -0.11, "rev-vdW-DF2_prefactor_over_the_top_at_300_°C_per_s": "8.8e+12", "log10_rate_constant_per_s": {"rev-vdW-DF2": [2.2, 4.1, 5.5], "r²SCAN+rVV10": [1.7, 3.7, 5.1], "optB88-vdW": [1.7, 3.7, 5.1], "RPBE": [2.0, 3.9, 5.3], "range": [0.5, 0.4, 0.4], "range_without_RPBE": [0.5, 0.4, 0.4]}}, "backward": {"rev-vdW-DF2_zero_point_change_to_the_top_eV": -0.15, "rev-vdW-DF2_prefactor_over_the_top_at_300_°C_per_s": "7.6e+11", "log10_rate_constant_per_s": {"rev-vdW-DF2": [5.6, 6.7, 7.5], "r²SCAN+rVV10": [4.8, 6.0, 6.9], "optB88-vdW": [4.8, 6.1, 6.9], "RPBE": [4.2, 5.6, 6.5], "range": [1.4, 1.1, 1.0], "range_without_RPBE": [0.8, 0.7, 0.6]}}}, "in_rev-vdW-DF2": {"apart": {"CH3CH*": "C to 3 Mo; H to 1 Mo (×2); C to 1 Mo", "O*": "O to 3 Mo", "CH3C*": "C to 4 Mo", "OH*": "O to 3 Mo"}, "along_the_path": {"before": {"eV_against_the_top_on_the_structures_mesh": -0.95, "parting_C1–H2_Å": 1.12, "forming_H2–O7_Å": 2.16, "bonded": "C to 3 Mo; C to 1 Mo; H to 1 Mo; O to 3 Mo"}, "top": {"eV_against_the_top_on_the_structures_mesh": 0.0, "parting_C1–H2_Å": 1.54, "forming_H2–O7_Å": 1.22, "bonded": "C to 3 Mo; H to 1 Mo (×2); C to 1 Mo; O to 3 Mo"}, "after": {"eV_against_the_top_on_the_structures_mesh": -0.84, "parting_C1–H2_Å": 3.67, "forming_H2–O7_Å": 0.97, "bonded": "C to 4 Mo; O to 3 Mo"}}, "at_the_top": {"bonds_to_the_slab_Å": {"C1–Mo(s)": [2.08, 2.18, 2.19], "H2–Mo(s)": [2.02], "C3–Mo(s)": [2.55], "H4–Mo(s)": [2.09], "O7–Mo(s)": [2.12, 2.12, 2.23]}, "own_bonds_Å": {"C1–C3": 1.5, "C3–H4": 1.17, "C3–H5": 1.1, "C3–H6": 1.1, "H2–O7": 1.22}, "bader_charge_e": -1.63, "bader_charges_e": {"C1": -0.93, "H2": 0.42, "C3": -0.03, "H4": -0.05, "H5": 0.04, "H6": 0.04, "O7": -1.12}, "work_function_eV": {"clean": 4.84, "with_it": 4.5}, "d_band_centre_of_the_bonded_atoms_when_clean_eV": -0.21, "largest_move_of_a_slab_atom_Å": 0.15, "wavenumbers_cm-1": "1413i 150 195 267 304 316 381 401 452 493 830 967 972 1073 1284 1389 1397 1479 2296 2936 2997", "structure_Å": "C1 0.00 0.00 1.41; H2 -1.52 -0.02 1.68; C3 0.86 0.46 2.55; H4 1.80 1.06 2.19; H5 0.36 1.18 3.22; H6 1.31 -0.36 3.13; O7 -2.70 0.07 1.39; Mo(s) -0.21 -1.59 0.08; Mo(s) -1.27 1.14 0.05; Mo(s) 1.45 1.01 0.13; Mo(s) -2.98 -1.56 0.06; Mo(s) -4.01 1.08 0.06"}}, "run_times": ["a search for a fragment's poses with the learned potential PET-MAD (70 atoms): 89 s on 16 vCPUs (AMD EPYC).", "a search for a step's saddles with the learned potential PET-MAD (71 atoms): 1,123 s on 16 vCPUs (AMD EPYC).", "rev-vdW-DF2 search for a saddle and its ends in our DFT code, with the learned potential PET-MAD choosing the steps (71 atoms): 1,009 s on 16 vCPUs (AMD EPYC).", "rev-vdW-DF2 relaxation of a slab in our DFT code (64 atoms): 29 s on 16 vCPUs (AMD EPYC).", "rev-vdW-DF2 single point on a slab in our DFT code, with a search for lower electronic states, 3 runs (64 to 71 atoms): 19 to 381 s each on 16 vCPUs (AMD EPYC).", "r²SCAN+rVV10 single point on a slab in our DFT code, with a search for lower electronic states, 2 runs (64 to 71 atoms): 123 to 136 s each on 16 vCPUs (AMD EPYC).", "optB88-vdW single point on a slab in our DFT code, with a search for lower electronic states, 2 runs (64 to 71 atoms): 37 to 77 s each on 16 vCPUs (AMD EPYC).", "RPBE single point on a slab in our DFT code, with a search for lower electronic states, 2 runs (64 to 71 atoms): 32 to 40 s each on 16 vCPUs (AMD EPYC).", "searches for saddles and their ends with a learned potential, and not DFT (71 atoms): 6 s on one shared H100.", "rev-vdW-DF2 force constants of an adsorbate by finite differences in our DFT code, 2 runs (71 atoms): 304 to 439 s each on 16 vCPUs (AMD EPYC)."]}